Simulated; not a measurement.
{"formula": "LaMnSbO", "space_group": "P4/nmm", "property": "lattice thermal conductivity", "of": {"temperature_K": 600}, "method": {"name": "the phonons' Boltzmann equation with three-phonon, four-phonon and isotope scattering but none by spins, and wave-like tunnelling between branches, on forces from r²SCAN", "program": "The DFT code, phono3py 4.13 and FourPhonon 1.3, with our own scripts for the force constants", "known_error": "In our test of r²SCAN near 300 K on 44 crystals that are bonded in three dimensions, it lay typically 13% above single crystals' measured values and 50% above polycrystals', and one in ten was off by a factor of 2. None of those was a metal or a magnet, or held hydrogen."}, "notes": ["The crystal is taken as perfectly ordered, and any mixing of its elements on one kind of site, as in a solid solution, would usually lower the conductivity, and greatly if their masses differ widely.", "The conductivity is a mean over directions, for the perfect lattice as it is at 0 K, whether or not that survives to this temperature.", "The force constants were fitted to the forces in 90 randomly displaced supercells, with Born charges found by perturbation theory with PBEsol+U, on the crystal as relaxed in that, with a U of 3.9 eV on Mn.", "The forces are those of the antiferromagnetic state that was calculated, at 0 K. Heat that the spins carry is left out, and so is their scattering of phonons. That scattering would lower the lattice's part, above all where the spins are disordered. In our test at 300 K, MnF₂, MnO and MnTe, and NiO and Fe₂O₃ with a U, came out at 0.7 to 1.4 times their measured conductivities, but Cr₂O₃ at 3.4 times.", "The strongest bonds set the cubic forces' share, which says little of a loosely held atom.", "The carriers' medians are weighted by the heat that each mode carries, and that of the free path needn't be the product of the other two. These medians follow whichever modes still carry the heat, so more scattering can raise them.", "The carriers' speed along a direction is only its part that way, and the figures that name no direction are of the mean.", "Branches are counted from the lowest at each wavevector.", "The phonons' mesh has 1,183 wavevectors, and a listed mode's share of the heat is that of all its equivalent wavevectors together. The modes nearest Γ also stand for the longer waves that the mesh misses, so their shares, and those of the lowest frequencies, depend on the mesh.", "Tunnelling between branches is in the conductivity, and is left out of the shares of the heat and of the medians.", "The grains' walls are taken to scatter every phonon. The values by axis within one grain have the bulk crystal's tunnelling.", "The heat capacity and the diffusivity too are the vibrations' alone.", "Wavevectors q are in the reciprocal axes of the conventional cell.", "The values leave out spin–orbit coupling.", "The remaining notes are on the crystal's structure and ground state.", "r²SCAN can choose the wrong magnetic order, or give one to a crystal that really has none."], "caution": "The crystal's structure or ground state is in some doubt; see the notes after the results.", "structure": {"origin_choice": 2, "cell": {"a": 4.246, "c": 9.614}, "sites": [["La", "2c", 0.25, 0.25, 0.3812], ["Mn", "2a", 0.75, 0.25, 0], ["Sb", "2c", 0.25, 0.25, 0.8221], ["O", "2b", 0.75, 0.25, 0.5]], "relaxed_in": "r²SCAN", "starting_structure": "a calculated one from the Materials Project"}, "values": {"conductivity_W_per_m_K": 3.0, "conductivity_by_axis_W_per_m_K": {"a": 3.6, "b": 3.6, "c": 1.7}, "isotopically_pure_conductivity_W_per_m_K": 3.0, "conductivity_in_100_nm_grains_W_per_m_K": 2.2, "conductivity_by_axis_within_one_100_nm_grain_W_per_m_K": {"a": 2.8, "b": 2.8, "c": 1.1}, "frequency_below_which_heat_is_carried_in_100_nm_grains_cm-1": {"50%": 63, "90%": 291}, "percent_of_heat_by_the_lowest_three_branches_in_100_nm_grains": 54, "lattice_thermal_diffusivity_mm2_per_s": 1.6, "isochoric_heat_capacity_MJ_per_m3_K": 1.87, "heat_carriers": {"median_free_path_nm": 16, "median_speed_km_per_s": 2.1, "median_lifetime_ps": 7.6, "percent_of_heat_capacity_that_carries_half_the_heat": 2.0}, "heat_carriers_along_the_best_direction": {"median_speed_km_per_s": 1.6, "median_lifetime_ps": 6.1, "percent_of_heat_capacity_that_carries_half_the_heat": 1.8}, "heat_carriers_along_the_worst_direction": {"median_speed_km_per_s": 1.8, "median_lifetime_ps": 19, "percent_of_heat_capacity_that_carries_half_the_heat": 0.27}, "frequency_below_which_heat_is_carried_cm-1": {"50%": 51, "90%": 189}, "percent_of_heat_by_frequency_cm-1": {"0 to 50": 49, "50 to 100": 34, "100 to 150": 4, "150 to 200": 3, "200 to 250": 1, "250 to 300": 2, "300 to 350": 4, "over 350": 3}, "percent_of_heat_by_branch": {"1": 20, "2": 19, "3": 26, "4": 5, "5": 7, "6": 4, "7 to 24": 19}, "modes_that_carry_the_most_heat": [{"branch": 3, "at": "q = (1/13, 0, 0)", "equivalent_wavevectors": 4, "frequency_cm-1": 27, "speed_km_per_s": 4.3, "lifetime_ps": 46, "percent_of_heat": 4.9}, {"branch": 1, "at": "q = (1/13, 0, 1/7)", "equivalent_wavevectors": 8, "frequency_cm-1": 17, "speed_km_per_s": 2.1, "lifetime_ps": 82, "percent_of_heat": 3.2}, {"branch": 3, "at": "q = (0, 0, 1/7)", "equivalent_wavevectors": 2, "frequency_cm-1": 17, "speed_km_per_s": 3.5, "lifetime_ps": 120, "percent_of_heat": 3.1}, {"branch": 3, "at": "q = (1/13, 0, 1/7)", "equivalent_wavevectors": 8, "frequency_cm-1": 32, "speed_km_per_s": 4.0, "lifetime_ps": 15, "percent_of_heat": 2.2}, {"branch": 2, "at": "q = (1/13, 1/13, 0)", "equivalent_wavevectors": 4, "frequency_cm-1": 23, "speed_km_per_s": 2.5, "lifetime_ps": 69, "percent_of_heat": 2.1}, {"branch": 2, "at": "q = (1/13, 0, 0)", "equivalent_wavevectors": 4, "frequency_cm-1": 16, "speed_km_per_s": 2.5, "lifetime_ps": 53, "percent_of_heat": 2.0}, {"branch": 3, "at": "q = (1/13, 1/13, 0)", "equivalent_wavevectors": 4, "frequency_cm-1": 37, "speed_km_per_s": 3.9, "lifetime_ps": 22, "percent_of_heat": 1.6}, {"branch": 2, "at": "q = (1/13, 0, 1/7)", "equivalent_wavevectors": 8, "frequency_cm-1": 20, "speed_km_per_s": 2.5, "lifetime_ps": 28, "percent_of_heat": 1.5}], "heat_capacity_weighted_anharmonic_linewidth_percent_of_frequency": 3.3, "cubic_forces_at_classical_thermal_displacements_percent_of_harmonic": 25, "four_phonon_percent_of_heat_carrying_phonons_scattering": 13, "tunnelling_percent_of_conductivity": 4}, "ground_state": {"method": "r²SCAN", "program": "dft", "energy_above_hull_meV_per_atom": 0, "magnetic_order": "antiferromagnetic"}, "notes_on_the_results": {"notes": ["The conductivity would be 17% higher without four-phonon scattering, and 5% lower in the relaxation-time approximation.", "Our own correction for the longest sound waves, which phono3py's mesh samples poorly, gives 10% of the conductivity.", "Tunnelling isn't calculated again for the mean values without four-phonon scattering, with one isotope of each element and in grains, but is held at 0.12 W/(m K).", "By the fitted force constants, the lowest optical mode at Γ is 61 cm⁻¹, moving the atoms mostly perpendicular to c, with 49% of its kinetic energy on La, 28% on Sb and 19% on Mn; and the lowest mode of the waves that double the cell, at Z, is 36 cm⁻¹, moving the atoms mostly perpendicular to c, with 81% of its kinetic energy on La. Under 40 cm⁻¹ the fit can be off by tens of cm⁻¹, and can hide a weak instability.", "A separate calculation of its harmonic spectrum, by frozen waves, found no imaginary mode at its own wavevectors.", "The remaining notes are on the crystal's structure and ground state.", "Without a U, the gap in r²SCAN of a compound with moments on an open d shell can be several times too narrow."]}, "run_times": {"this_property": ["Drawing of randomly displaced supercells: 1 s on 4 vCPUs (Intel Xeon).", "r²SCAN single point, 94 runs (spin-polarised): from 14 s (24 atoms, 12 k-points) to 76 s (40 atoms, 3×3×3 k-mesh) on 16 vCPUs (AMD EPYC), summing to 38 min.", "PBEsol+U single point, 3 runs (8 atoms, spin-polarised): from 14 s (64 k-points) to 24 s (256 k-points) on 4 vCPUs (AMD EPYC), summing to 57 s.", "PBEsol+U relaxation (8 atoms, 100 k-points, spin-polarised, 6 steps): 25 s on 4 vCPUs (AMD EPYC).", "PBEsol+U single point with band energies, 2 runs (8 atoms, 216 k-points, spin-polarised): 17 s (bands at 13 k-points) and 30 s (bands at 91 k-points) on 4 vCPUs (AMD EPYC).", "PBEsol+U DFPT permittivity and Born charges with their ground state (8 atoms, 128 k-points, 128-point k-mesh for the field's response in a reduced basis, 1,176-point k-mesh for the sum of the electric susceptibility, spin-polarised): 2.7 min on 16 vCPUs (AMD EPYC).", "phono3py and FourPhonon, phonon Boltzmann transport with three-phonon scattering and randomly sampled four-phonon processes, after a fit of force constants to given forces (8 atoms, 1,183 three-phonon q-points): 2.5 min on 16 vCPUs (Intel Xeon).", "Together these used 12 vCPU-hours."]}}